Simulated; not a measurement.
{"film": "amorphous SnO₂", "gas": "HF", "bond": "Sn–O", "reaction": "Sn–O + HF → Sn–F + H–O", "method": "Plane-wave PAW DFT in VASP 6.6.1, at Γ, in fixed periodic cells with one molecule and no spin. The learned potential PET-MAD, with D3(BJ), proposed paths from each bond's roomiest sides, chose the bonds that DFT repeats, and chose the optimiser's steps. r²SCAN+rVV10 converged every minimum and saddle on its own forces at 400 eV, and relaxed down both sides of each saddle. Vibrations, and the energies that an outcome or a doubt quotes, are also at those settings. The other energies are single points at those structures, at 600 eV and with harder PAW datasets for most non-metals, in r²SCAN+rVV10, r²SCAN, rev-vdW-DF2 and PBE0-D3(BJ), of which the last three may prefer other structures. The top and the products were also tried as a triplet and with opposed spins, in r²SCAN+rVV10.", "cells": "The film is modelled by 6 periodic cells, with no surface, which were chosen from 8 for a low energy and a wide gap. First the learned potential PET-MAD-S 1.6 quenched them from the melt at a median of about 60 K/ps, with springs to keep hot anions from pairing. r²SCAN, in an earlier build of our DFT code, then aged each by keeping whichever of over 100 local disturbances lowered it, and r²SCAN+rVV10 relaxed it to zero stress. This record uses 3 of them, with their atoms relaxed again in VASP.", "atoms_in_a_cell": {"O": 70, "Sn": 35}, "check_against_measurements": "These reactions missed our check against the literature, which is thin, and covers only H₂O and H₂ at Si–O, Ge–O, Si–Si and Si–N. With zero-point energies, r²SCAN+rVV10's lowest energies of reaction were 0.5 to 1.6 eV under four measured enthalpies, in silica, a sodium silicate and amorphous silicon, with one sign right. That mean error of 1.1 eV, or 530% of their size, misses both our first mark of 35% and the looser 0.3 eV that replaced it. Looking afterwards, we found each measured value between our lowest and typical ones, so these quickly made cells' most strained bonds are probably weaker than those that such measurements see. Only two of three measured orders were right, as H₂ came out harder to free from silicon than from its nitride. Two barriers met their mark of 25% on average, which says little: H₂'s release from silicon was 36% too high, and SiO₂'s typical barrier for H₂O matched a value that a model only extrapolates from the growth of cracks.", "known_errors": "In 14 such reactions of small molecules, all four functionals put the top too low against CCSD(T), by 0.16 to 0.23 eV on average (12 to 18%). So their agreement doesn't bound the error, and a rate may be 10³ to 10⁴ times too high at 25 °C, though tunnelling would raise the true one. Their energies of reaction were 0.03 to 0.05 eV off (4 to 8%). At 26 bonds in films, none of them a sulphide or selenide, our second DFT code agreed in r²SCAN+rVV10 to about 0.01 eV (1 to 2%). So did a 2×2×2 mesh, but for In₂O₃ and silicon's Si–Si, where it was 0.05 to 0.08 eV higher (3 to 13%). The search can miss the molecule's lowest pose near a bond, which leaves a barrier too low. The rest is by the learned potential. In a cell twice as wide, tops moved by 0.05 eV on average (3%) and products by 0.08 eV (13%), mostly down. The choice of random bonds leaves a typical value unsure by about 0.2 eV (11% of a top, and 27% of an energy of reaction), and a lowest value depends on these cells' few most strained bonds. The search is less sure in a film with a metal. In three of six such cases, twice the effort found a top or products 0.3 to 0.4 eV lower (about half the lowest values' mean size). It moved medians by up to 0.4 eV (45% of their mean size) for H₂O, and by up to 1.9 eV (160%) for HBr in Al₂O₃, so a large molecule's typical values in a dense film mean little.", "definitions": "The molecule H–Y splits across one of the film's bonds M–X, to give M–Y and X–H. Here M is Sn, X is O, and Y is the molecule's F. At a metal, Y usually ends among several cations, of which M is only one and needn't be the nearest, so a film's different bonds can give much the same products. Energies over the free gas include the strain of making room in a cell of fixed volume, which a surface would spare, and which can outweigh the bonds' own energies in a dense film or for a large molecule. The molecule reacts alone, inside the film. A second molecule, a surface, a charge or a radical can lower the barrier greatly. Other reactions, as where H goes to an atom that isn't bonded to M, weren't searched, and may be easier or end lower. These products too may lie lower once they have moved further apart. The top is the path's highest saddle, and the barrier counts from the lowest minimum found before it, which is usually the intact molecule near the bond or bound to M. Its way through the film to that minimum isn't included, and may be the slower step. The potential also proposed other forms of the molecule and of the products near the path's two ends, and the ways between those and the path weren't followed. The energy of reaction is that of the products' lowest form found. Where the film relaxed lower once the gas was taken away, energies count from that. Rates are for one bond, by harmonic transition-state theory, with no tunnelling or back reaction. Only the molecule, M, X and X's own H vibrate, none more softly than 60 cm⁻¹. A prefactor goes with the barrier as given, and so holds the zero-point term. The rate at 1 bar is the rate once there times the chance that a molecule is there, in equilibrium with an ideal gas, and free energies have each gas at 1 bar. The film needn't last at these temperatures.", "search": "The cells have 619 such bonds. The potential searched 24 at random, and 24 more whose tops or products were their cell's lowest in a quicker look at the rest. At the random ones it found the molecule falling apart once it was put there at 9, products that didn't last at 9 and the molecule splitting at another bond first at 6. Those counts aren't DFT's.", "summary_eV": {"the lowest top over the free gas": {"note": "Of the 6 bonds studied, the molecule splits at another bond first at 3 and falls apart with no barrier once it's put there at 3. The lowest start with no barrier lies about 0.3 eV under the free gas, in r²SCAN+rVV10. By the potential, the molecule splits at another bond first at 6 of 24 random bonds, so it may have easier ways to react."}, "the barrier at the bond with the lowest top": {"note": "Of the 6 bonds studied, the molecule splits at another bond first at 3 and falls apart with no barrier once it's put there at 3. By the potential, the molecule splits at another bond first at 6 of 24 random bonds, so it may have easier ways to react."}, "the lowest energy of reaction": {"r²SCAN+rVV10": -1.84, "r²SCAN": -1.65, "rev-vdW-DF2": -1.29, "PBE0-D3(BJ)": -1.78, "note": "M and X stay bonded."}, "a typical top over the free gas": {"note": "Of the 3 typical bonds studied, the molecule splits at another bond first at 2 and falls apart with no barrier once it's put there at 1."}, "a typical barrier": {"note": "None is given at a metal, where it would mostly measure dragging a bound molecule from another cation to a crowded bond."}, "a typical energy of reaction": {"r²SCAN+rVV10": 0.21, "r²SCAN": 0.42, "rev-vdW-DF2": 0.72, "PBE0-D3(BJ)": 0.25, "note": "It's over 3 bonds. The potential found a path of this reaction's own at only 9 of 24 random bonds. M and X stay bonded at 2 of them."}}, "methods_agree_on": {"the sign of the lowest energy of reaction": true, "the sign of a typical energy of reaction": true, "the order of their energies of reaction": true}, "bonds": [{"cell": 1, "atoms_M_and_X": [86, 1], "chosen_for": "low products", "outcome": "By the potential, the molecule splits at another bond first, so only these products are given, as DFT relaxed them from the potential's. M and X stay bonded in the products.", "over_the_free_gas_and_the_bare_film_eV": {"products": {"r²SCAN+rVV10": -1.84, "r²SCAN": -1.65, "rev-vdW-DF2": -1.29, "PBE0-D3(BJ)": -1.78}}, "r²SCAN+rVV10": {"zero-point_energies_to_add_eV": {"products": 0.11}, "bare_film": {"M's_neighbours_Å": "O 1.95, O 1.97, O 2.01, O 2.05, O 2.20", "X's_neighbours_Å": "Sn 1.95, Sn 1.97", "angles_at_X_from_M_degrees": [142], "distances_Å": {"M–X": 1.97}, "Bader_charges": {"M": 2.5, "X": -1.26}, "gap_at_Γ_eV": {"r²SCAN+rVV10": 1.26, "PBE0-D3(BJ)": 3.08}}, "products": {"distances_Å": {"M–X": 2.08, "M–Y": 2.18, "Y–H": 3.48, "X–H": 1.02}, "Bader_charges": {"M": 2.6, "X": -1.31, "Y": -0.78, "H": 0.66}, "Y's_neighbours_Å": "Sn 2.05, Sn 2.18", "other_bonds_changed": {"made": {"O–Sn": 1, "Sn–F(Y)": 1}}, "gap_at_Γ_eV": {"r²SCAN+rVV10": 1.34, "PBE0-D3(BJ)": 3.16}}, "atoms_about_M_in_the_products_Å": "Sn(M) 0.00 0.00 0.00; O 1.50 -1.17 0.50; O -0.97 -0.38 1.72; O -0.18 0.33 -2.01; O(X) 1.02 1.80 -0.17; O -1.31 -1.54 -0.60; F(Y) -1.85 1.14 -0.25; H(H) 1.45 1.87 -1.09; O 0.56 2.69 2.39; Sn 0.96 0.97 -3.57; O 2.15 2.22 -2.37; Sn 1.35 3.59 0.71; O -2.24 2.18 2.37; O -3.92 -0.56 -0.25; Sn -3.82 1.44 -0.69; O -3.10 3.25 -0.93; Sn 3.97 1.18 -2.09; O 2.03 4.53 -0.98; Sn 1.31 4.18 -2.85", "rates": {"25 °C": {"free_energy_of_reaction_eV": -1.31}, "400 °C": {"free_energy_of_reaction_eV": -0.7}, "900 °C": {"free_energy_of_reaction_eV": 0.09}}}}, {"cell": 1, "atoms_M_and_X": [86, 38], "chosen_for": "a low top", "outcome": "Once put beside the bond, the molecule falls apart with no barrier. It was let go from a structure that the potential had relaxed with the molecule held together, which is no minimum, and which r²SCAN+rVV10 at 400 eV puts about 0.3 eV under the free gas. M and X stay bonded in the products.", "over_the_free_gas_and_the_bare_film_eV": {"products": {"r²SCAN+rVV10": -1.16, "r²SCAN": -0.95, "rev-vdW-DF2": -0.68, "PBE0-D3(BJ)": -1.05}}, "r²SCAN+rVV10": {"zero-point_energies_to_add_eV": {"products": 0.11}, "bare_film": {"M's_neighbours_Å": "O 1.95, O 1.97, O 2.01, O 2.05, O 2.20", "X's_neighbours_Å": "Sn 2.05, Sn 2.06, Sn 2.07", "angles_at_X_from_M_degrees": [106, 126], "distances_Å": {"M–X": 2.05}, "Bader_charges": {"M": 2.5, "X": -1.26}, "gap_at_Γ_eV": {"r²SCAN+rVV10": 1.26, "PBE0-D3(BJ)": 3.08}}, "products": {"distances_Å": {"M–X": 2.28, "M–Y": 2.31, "Y–H": 1.79, "X–H": 0.98}, "Bader_charges": {"M": 2.54, "X": -1.3, "Y": -0.79, "H": 0.68}, "Y's_neighbours_Å": "Sn 2.06, Sn 2.31", "other_bonds_changed": {"made": {"O–Sn": 1, "Sn–F(Y)": 1}}, "gap_at_Γ_eV": {"r²SCAN+rVV10": 1.31, "PBE0-D3(BJ)": 3.14}}, "atoms_about_M_in_the_products_Å": "Sn(M) 0.00 0.00 0.00; O 0.90 1.70 -0.38; O 1.40 -1.31 0.41; O -1.08 -0.41 1.62; O -1.35 -1.49 -0.72; O(X) -0.44 0.45 -2.20; F(Y) -1.97 1.11 -0.45; H(H) -1.08 1.16 -2.00; O 0.60 -2.35 -2.37; Sn -1.29 -1.46 -2.81; O -2.36 2.11 2.26; Sn 0.90 0.97 -3.73; O -4.00 -0.62 -0.37; Sn -3.98 1.39 -0.81; O -0.23 -0.62 -4.41; O -3.23 3.20 -1.05; O -0.06 2.80 -3.89; O -2.81 2.26 -3.92", "rates": {"25 °C": {"free_energy_of_reaction_eV": -0.63}, "400 °C": {"free_energy_of_reaction_eV": -0.05}, "900 °C": {"free_energy_of_reaction_eV": 0.7}}}}, {"cell": 1, "atoms_M_and_X": [90, 39], "chosen_for": "being typical", "outcome": "By DFT, the molecule splits at another bond first, so only these products are given, as DFT relaxed them from the potential's.", "over_the_free_gas_and_the_bare_film_eV": {"products": {"r²SCAN+rVV10": 0.45, "r²SCAN": 0.65, "rev-vdW-DF2": 0.93, "PBE0-D3(BJ)": 0.49}}, "r²SCAN+rVV10": {"zero-point_energies_to_add_eV": {"products": 0.12}, "bare_film": {"M's_neighbours_Å": "O 1.99, O 2.04, O 2.07, O 2.10, O 2.22, O 2.25", "X's_neighbours_Å": "Sn 2.00, Sn 2.05, Sn 2.25", "angles_at_X_from_M_degrees": [106, 118], "distances_Å": {"M–X": 2.25}, "Bader_charges": {"M": 2.53, "X": -1.28}, "gap_at_Γ_eV": {"r²SCAN+rVV10": 1.26, "PBE0-D3(BJ)": 3.08}}, "products": {"distances_Å": {"M–X": 2.82, "M–Y": 2.3, "Y–H": 1.51, "X–H": 1.0}, "Bader_charges": {"M": 2.52, "X": -1.33, "Y": -0.78, "H": 0.68}, "Y's_neighbours_Å": "Sn 2.16, Sn 2.30", "other_bonds_changed": {"made": {"O–Sn": 2, "Sn–F(Y)": 1}}, "gap_at_Γ_eV": {"r²SCAN+rVV10": 1.29, "PBE0-D3(BJ)": 3.11}}, "atoms_about_M_in_the_products_Å": "Sn(M) 0.00 0.00 0.00; O -0.84 -1.61 0.80; O -0.31 0.36 -1.97; O 1.66 1.32 0.10; O 1.59 -1.11 0.89; O -0.73 0.95 1.77; F(Y) -2.21 0.13 -0.61; H(H) -1.99 1.59 -0.30; O(X) -1.43 2.42 -0.23; O 0.87 2.61 -2.13; Sn -2.40 -0.27 -2.71; O -2.08 -2.18 -2.03; Sn -1.06 3.11 1.71; Sn -1.15 3.19 -2.09; O -3.96 0.46 1.03; O -2.54 1.73 -2.81; O -3.70 -2.15 0.13; O -0.09 4.50 -0.83; O -4.37 -0.43 -2.15; O -4.07 3.60 -0.12", "rates": {"25 °C": {"free_energy_of_reaction_eV": 0.99}, "400 °C": {"free_energy_of_reaction_eV": 1.59}, "900 °C": {"free_energy_of_reaction_eV": 2.37}}}}, {"cell": 1, "atoms_M_and_X": [95, 56], "chosen_for": "being typical", "outcome": "Once put beside the bond, the molecule falls apart with no barrier. It was let go from a structure that the potential had relaxed with the molecule held together, which is no minimum, and which r²SCAN+rVV10 at 400 eV puts about 1.4 eV over the free gas. M and X stay bonded in the products.", "over_the_free_gas_and_the_bare_film_eV": {"products": {"r²SCAN+rVV10": 0.28, "r²SCAN": 0.49, "rev-vdW-DF2": 0.76, "PBE0-D3(BJ)": 0.31}}, "r²SCAN+rVV10": {"zero-point_energies_to_add_eV": {"products": 0.12}, "bare_film": {"M's_neighbours_Å": "O 2.04, O 2.05, O 2.07, O 2.09, O 2.09, O 2.17", "X's_neighbours_Å": "Sn 2.05, Sn 2.05, Sn 2.10", "angles_at_X_from_M_degrees": [102, 130], "distances_Å": {"M–X": 2.05}, "Bader_charges": {"M": 2.55, "X": -1.29}, "gap_at_Γ_eV": {"r²SCAN+rVV10": 1.26, "PBE0-D3(BJ)": 3.08}}, "products": {"distances_Å": {"M–X": 2.51, "M–Y": 2.15, "Y–H": 1.81, "X–H": 0.98}, "Bader_charges": {"M": 2.6, "X": -1.31, "Y": -0.79, "H": 0.66}, "Y's_neighbours_Å": "Sn 2.09, Sn 2.15", "other_bonds_changed": {"made": {"O–Sn": 3, "Sn–F(Y)": 1}, "parted": {"O–Sn": 2}}, "gap_at_Γ_eV": {"r²SCAN+rVV10": 1.17, "PBE0-D3(BJ)": 2.96}}, "atoms_about_M_in_the_products_Å": "Sn(M) 0.00 0.00 0.00; O -0.46 -1.21 1.52; O 0.86 0.67 -1.73; O -1.17 -1.41 -0.93; F(Y) -0.82 1.14 1.63; O 1.80 0.01 1.30; O -1.99 0.89 -0.57; O 1.63 -1.66 -0.72; O(X) 0.91 2.30 0.43; H(H) 0.42 2.41 1.27; Sn 2.89 1.63 0.96; O -0.93 3.09 -1.54; Sn 0.71 4.05 -0.71; Sn -2.01 1.68 3.25; O -2.46 3.04 1.72; O -1.83 -0.24 3.91; O -0.20 2.44 3.70; O 2.53 2.76 2.63; O 3.43 3.08 -0.23; O -0.85 4.65 0.45; O 1.87 5.05 0.64", "rates": {"25 °C": {"free_energy_of_reaction_eV": 0.82}, "400 °C": {"free_energy_of_reaction_eV": 1.4}, "900 °C": {"free_energy_of_reaction_eV": 2.14}}}}, {"cell": 1, "atoms_M_and_X": [102, 66], "chosen_for": "a low top", "outcome": "Once put beside the bond, the molecule falls apart with no barrier. It was let go from a structure that the potential had relaxed with the molecule held together, which is no minimum, and which r²SCAN+rVV10 at 400 eV puts about 0.3 eV under the free gas. M and X stay bonded in the products.", "over_the_free_gas_and_the_bare_film_eV": {"products": {"r²SCAN+rVV10": -1.67, "r²SCAN": -1.46, "rev-vdW-DF2": -1.24, "PBE0-D3(BJ)": -1.54}}, "r²SCAN+rVV10": {"zero-point_energies_to_add_eV": {"products": 0.11}, "bare_film": {"M's_neighbours_Å": "O 1.93, O 2.04, O 2.05, O 2.08, O 2.08", "X's_neighbours_Å": "Sn 1.93, Sn 2.04", "angles_at_X_from_M_degrees": [141], "distances_Å": {"M–X": 1.93}, "Bader_charges": {"M": 2.5, "X": -1.24}, "gap_at_Γ_eV": {"r²SCAN+rVV10": 1.26, "PBE0-D3(BJ)": 3.08}}, "products": {"distances_Å": {"M–X": 2.08, "M–Y": 2.02, "Y–H": 2.98, "X–H": 1.02}, "Bader_charges": {"M": 2.6, "X": -1.32, "Y": -0.78, "H": 0.67}, "Y's_neighbours_Å": "Sn 2.02, Sn 2.24", "other_bonds_changed": {"made": {"Sn–F(Y)": 1}}, "gap_at_Γ_eV": {"r²SCAN+rVV10": 1.19, "PBE0-D3(BJ)": 3.01}}, "atoms_about_M_in_the_products_Å": "Sn(M) 0.00 0.00 0.00; F(Y) 1.93 -0.27 0.54; O -0.73 -0.61 -1.79; O -0.71 0.59 1.81; O -0.03 -2.00 0.39; O(X) 0.96 1.74 -0.60; O -1.67 1.35 -0.51; H(H) 1.07 1.62 -1.61; O -2.69 -0.93 0.15; Sn -0.96 3.18 -0.22; O 1.08 1.11 -3.13; O 1.64 0.81 3.06; O 0.35 3.63 1.34; O 2.61 -2.88 0.08; O 3.58 -0.96 -1.33; Sn 1.99 3.53 0.13; O 2.94 -1.74 2.40; Sn 3.93 -1.26 0.69; O 0.60 4.14 -1.20", "rates": {"25 °C": {"free_energy_of_reaction_eV": -1.13}, "400 °C": {"free_energy_of_reaction_eV": -0.51}, "900 °C": {"free_energy_of_reaction_eV": 0.29}}}}, {"cell": 1, "atoms_M_and_X": [103, 50], "chosen_for": "being typical", "outcome": "By DFT, the molecule splits at another bond first, so only these products are given, as DFT relaxed them from the potential's. M and X stay bonded in the products.", "over_the_free_gas_and_the_bare_film_eV": {"products": {"r²SCAN+rVV10": -0.1, "r²SCAN": 0.11, "rev-vdW-DF2": 0.47, "PBE0-D3(BJ)": -0.03}}, "r²SCAN+rVV10": {"zero-point_energies_to_add_eV": {"products": 0.12}, "bare_film": {"M's_neighbours_Å": "O 2.02, O 2.02, O 2.02, O 2.07, O 2.18, O 2.32", "X's_neighbours_Å": "Sn 2.02, Sn 2.04, Sn 2.28", "angles_at_X_from_M_degrees": [123, 139], "distances_Å": {"M–X": 2.02}, "Bader_charges": {"M": 2.55, "X": -1.26}, "gap_at_Γ_eV": {"r²SCAN+rVV10": 1.26, "PBE0-D3(BJ)": 3.08}}, "products": {"distances_Å": {"M–X": 2.08, "M–Y": 2.35, "Y–H": 3.62, "X–H": 1.0}, "Bader_charges": {"M": 2.57, "X": -1.28, "Y": -0.8, "H": 0.65}, "Y's_neighbours_Å": "Sn 2.13, Sn 2.16, Sn 2.35", "other_bonds_changed": {"made": {"O–Sn": 2, "Sn–F(Y)": 2}, "parted": {"O–Sn(M)": 1}}, "gap_at_Γ_eV": {"r²SCAN+rVV10": 1.35, "PBE0-D3(BJ)": 3.17}}, "atoms_about_M_in_the_products_Å": "Sn(M) 0.00 0.00 0.00; O -0.38 -1.77 -0.88; O -0.92 1.72 -0.51; O 0.87 0.22 1.81; O -1.73 -0.63 0.95; O(X) 1.65 0.38 -1.20; F(Y) 1.50 -1.73 0.51; H(H) 1.28 0.88 -1.99; O -0.94 0.05 -2.64; O 1.68 2.63 0.33; Sn 1.31 -1.73 2.63; O -0.20 -3.12 1.84; O 0.87 2.33 -2.78; Sn 3.25 1.72 -0.75; O 2.71 -2.61 -1.50; O 4.13 0.00 0.01; O 3.34 -1.58 2.00; Sn -0.38 1.31 -4.05; O 1.72 -0.46 -3.89; Sn 3.34 -2.85 0.41; Sn 3.30 -1.15 -2.82; O 3.95 0.81 -2.43; O 1.85 -4.38 0.27", "rates": {"25 °C": {"free_energy_of_reaction_eV": 0.46}, "400 °C": {"free_energy_of_reaction_eV": 1.07}, "900 °C": {"free_energy_of_reaction_eV": 1.86}}}}, {"cell": 2, "atoms_M_and_X": [81, 15], "chosen_for": "being typical", "no_result": "r²SCAN+rVV10 gave no result here. The products didn't come to rest."}], "run_times": ["r²SCAN+rVV10 relaxation of the film alone, in VASP, 3 runs (105 atoms): 371 to 529 s each on 16 vCPUs (AMD EPYC).", "a search for the reaction's paths with the learned potential PET-MAD and D3(BJ), 3 runs (107 atoms): 4,422 to 9,992 s each on 8 vCPUs (AMD EPYC).", "r²SCAN+rVV10 search for the saddle and its two sides, in VASP, with the learned potential PET-MAD choosing the steps, 6 runs (107 atoms): 1,555 to 7,203 s each on 16 vCPUs (AMD EPYC, Intel Xeon).", "r²SCAN+rVV10 relaxation of the products, in VASP, with the learned potential PET-MAD choosing the steps, 7 runs (107 atoms): 400 to 1,095 s each on 16 vCPUs (AMD EPYC, Intel Xeon).", "single points in r²SCAN+rVV10, then rev-vdW-DF2, then r²SCAN, then PBE0-D3(BJ), in VASP, 8 runs (2 to 107 atoms): 238 to 9,997 s each on 16 vCPUs (AMD EPYC, Intel Xeon).", "r²SCAN+rVV10 vibrations of the reacting atoms, by finite differences, in VASP, 12 runs (105 to 107 atoms): 1,334 to 3,750 s each on 16 vCPUs (AMD EPYC, Intel Xeon).", "r²SCAN+rVV10 single points with no spin, opposed spins and as a triplet, in VASP, 6 runs (107 atoms): 1,590 to 2,177 s each on 16 vCPUs (AMD EPYC, Intel Xeon).", "r²SCAN+rVV10 relaxation of the film once the gas is taken out, in VASP, with the learned potential PET-MAD choosing the steps, 6 runs (105 atoms): 708 to 1,144 s each on 16 vCPUs (AMD EPYC, Intel Xeon).", "r²SCAN+rVV10 relaxation and vibrations of the free gas, in VASP (2 atoms): 341 s on 16 vCPUs (Intel Xeon)."]}